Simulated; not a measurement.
{"formula": "HfZrPt6", "space_group": "P4/mmm", "property": "electric field gradients and quadrupole couplings", "method": {"name": "r²SCAN", "program": "dft", "known_error": "In our tests on 74 crystals, 83 quadrupole couplings of various elements lay typically 10% from the measured ones, and within 25% four times in five, though small ones can be far off."}, "notes": ["The gradients are for atoms at rest. Vzz is the tensor's principal value of largest size. A coupling is the size of eQVzz/h, for the isotope's tabulated quadrupole moment Q (Stone, IAEA, INDC(NDS)-0833, 2021). A site's number counts its element's sites in the structure's order.", "Spin–orbit coupling is left out, which can move the gradients at and beside Hf and Pt. In our tests it moved some heavy elements' by next to nothing, and Bi's in Bi₂Se₃ by over half."], "caution": "Some of these results are doubtful; see the notes after them.", "values": {"sites": {"Hf": {"Vzz_1e21_V_per_m2": -0.54, "asymmetry": 0.0, "Vzz_axis": "along c", "isotope": "177Hf", "quadrupole_coupling_size_MHz": 43.7, "highest_NQR_line_MHz": 9.37}, "Zr": {"Vzz_1e21_V_per_m2": 0.28, "asymmetry": 0.0, "isotope": "91Zr", "quadrupole_coupling_size_MHz": 1.19, "highest_NQR_line_MHz": 0.357}, "Pt1": {"Vzz_1e21_V_per_m2": null}, "Pt2": {"Vzz_1e21_V_per_m2": null}, "Pt3": {"Vzz_1e21_V_per_m2": null}}}, "structure": {"cell": {"a": 4.015, "c": 8.027}, "sites": [["Hf", "1a", 0, 0, 0], ["Zr", "1b", 0, 0, 0.5], ["Pt", "1c", 0.5, 0.5, 0], ["Pt", "1d", 0.5, 0.5, 0.5], ["Pt", "4i", 0, 0.5, 0.249]], "relaxed_in": "r²SCAN", "starting_structure": "a calculated one from the Alexandria database"}, "ground_state": {"method": "r²SCAN", "program": "dft", "energy_above_hull_meV_per_atom": 10, "magnetic_order": "none"}, "notes_on_the_results": {"notes": ["In 10²¹ V/m², Vzz comes out as −9.39 (asymmetry 0.00) at Pt1, −8.83 (asymmetry 0.00) at Pt2 and −9.21 (asymmetry 0.01) at Pt3. That isn't given as a value, since this run lacks the harder PAW data that we use for that element.", "At Hf, a coarser mesh of k-points changes the gradient by 19%.", "At Zr, a coarser mesh of k-points may change the gradient by up to a quarter, or by 0.04 × 10²¹ V/m² where it is small."]}, "run_times": {"this_property": ["r²SCAN single point with electric field gradients (8 atoms, 3,072 k-points): 21 s on 16 vCPUs (Intel Xeon).", "r²SCAN single point with electric field gradients (8 atoms, 1,440 k-points): 31 s on 4 vCPUs (AMD EPYC).", "Together these used 7.7 vCPU-minutes."]}}